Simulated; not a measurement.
{"formula": "Li2PtSb", "space_group": "F-43m", "property": "Bader charges", "method": {"name": "r²SCAN, with Bader's analysis of the density", "program": "our DFT code", "known_error": "In our tests on over 100 crystals, our DFT code's and VASP's mean charges of an element differed by 0.01 e in the median, and by about 0.3 e at most, in perchlorates, where our DFT code's match a calculation with all the electrons."}, "notes": ["A Bader charge is not an oxidation state: in a salt it's usually smaller, and in an alloy it also counts how the atoms share the space.", "Our own script averages the atoms' charges, and gives any maximum of the density on a bond between two like atoms of a non-metal or metalloid to those atoms.", "Electrons between the atoms, as in an electride, count as an atom's unless the density has a maximum there.", "The values leave out spin–orbit coupling."], "values": {"mean_charges_e": {"Li": 0.86, "Pt": -1.48, "Sb": -0.25}, "mean_basin_volumes_Å3": {"Li": 3.4, "Pt": 29.1, "Sb": 26.8}}, "structure": {"cell": {"a": 6.309}, "sites": [["Li", "4a", 0, 0, 0], ["Li", "4c", 0.25, 0.25, 0.25], ["Pt", "4b", 0.5, 0.5, 0.5], ["Sb", "4d", 0.75, 0.75, 0.75]], "relaxed_in": "r²SCAN", "starting_structure": "a calculated one from the Materials Project"}, "ground_state": {"method": "r²SCAN", "program": "our DFT code", "energy_above_hull_meV_per_atom": 0, "magnetic_order": "none"}, "run_times": {"this_property": ["Our DFT code, r²SCAN single point with Bader charges (4 atoms, 15×15×15 k-mesh): 9 s on 4 vCPUs (AMD EPYC)."]}}